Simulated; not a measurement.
{"material": "H-MoSTe (S–Mo–Te from the bottom) on MoSe₂, parallel", "series": ["One layer on MoSe₂, parallel, on a common lattice: the upper layer changes", "H-MoSTe (S–Mo–Te from the bottom) on one layer, parallel, on a common lattice: the lower layer changes"], "method": "Plane-wave PAW DFT in VASP, with static nuclei and a dipole correction, for a free-standing stack. It's relaxed in r²SCAN+rVV10 at 380 eV and 12×12 k-points, and again in each of rev-vdW-DF2, optB86b-vdW and LDA, on that method's own lattice. The layers are strained to one lattice, at which their tensions cancel, so there is no moiré. HSE06-D3(BJ) gives single points on the r²SCAN+rVV10 structures, at 350 eV and 9×9 k-points. Levels are generalised Kohn–Sham ones, on the mesh and the lines of symmetry, or for HSE06 on its mesh and at the main method's edges and valleys. Spin–orbit coupling is left out unless it's named, and starts with spin were tried in r²SCAN+rVV10. Each layer's type of structure is assumed, and it may never have been made in that form. The whole upper layer is shifted along the cell's long diagonal, and at each shift only its mean place in the plane is held. Each stacking keeps its symmetry, which in the hollows is threefold. Barriers and stresses are read from a Fourier series through those energies and slopes. Real bilayers switch by moving their walls, so the barrier gives no coercive field. The FFT grids are set by hand, so that compared runs share them, and VASP warns wherever one is under its accurate size.", "definitions": "In the eclipsed stacking the facing anions lie over each other, and the hollow ones are a third and two thirds of the cell's long diagonal from it. A stacking's letters are its planes' sites from the bottom, with capitals for the anions and a space between layers. Two layers are parallel if the sites run the same way from the first plane of each to its second. The binding energy is against the layers alone on the same lattice, per area of one interface, and a spacing is between the facing planes of atoms. The potential's step is the electrostatic potential in the vacuum above less that below, and so is positive where the dipole points up. An electron's vacuum level is that much higher below than above. The polarisation is the dipole per area, which is ε₀ times the step. The moved electrons are those that cross the middle of a gap as the layers are put together.", "known_errors": ["Against measurements, r²SCAN+rVV10's mean absolute error, as a share of their mean, is 16% for the steps of BN's and four dichalcogenides' parallel stacks of 2 to 6 layers (chiefly Wang et al., arXiv:2108.07659, and Cao et al., arXiv:2407.20303; 14 values, mostly too low; 18% in changes between like cases, with 13 of 16 the right way; mark met); 2.8% for a BN bilayer's steps up to 1.7 GPa (arXiv:2609.30491; 5 values, mostly too high; 13% in changes between like cases, with 10 of 10 the right way; mark met); 6% for the splittings at K between the layers of WSe₂ (2 values; 36% in changes between like cases, with 1 of 1 the right way; mark met); 7% for bilayers' shear modes (10 values, mostly too low; 29% in changes between like cases, with 4 of 4 the right way; mark met); 6% for their breathing modes (7 values, mostly too low; 48% in changes between like cases, with 5 of 5 the right way; mark met); 51% for a shear wall's width in WS₂ (Weston et al., arXiv:1911.12664, who don't define it; 1 value, too high; mark missed); 0.3% for hexagonal layers' lattice constants, against their bulk crystals' (11 values, mostly too high; 2.2% in changes between like cases, with 53 of 53 the right way; mark met); 1.6% for the distances between layers' middles, against their bulk crystals' (13 values, mostly too high; 3.4% in changes between like cases, with 67 of 67 the right way; mark met). The marks are our own, and were set beforehand.", "Barriers and binding energies weren't checked against measurements. In an early sample of these bilayers, the bridge's energy differs from the RPA's by 6% (40 cases, and 30% at worst) in r²SCAN+rVV10, and by 77% (40 cases, mostly above, and 124% at worst) in HSE06-D3(BJ). Neither the RPA nor HSE06-D3(BJ) has its own spacings, on which that energy depends steeply.", "The LDA has no long-range dispersion. Its binding energies in an early sample of bilayers differ from r²SCAN+rVV10's by 34% (144 cases, mostly below, and 50% at worst).", "In an early sample, Quantum ESPRESSO differs from VASP by 7% (47 cases, mostly below, and at worst −9.9 against +1.9 mV) in the step, and 11% (56 cases, mostly below, and 18% at worst) in the bridge's energy. Each such percentage is the sum of the differences' sizes over the sum of the values'. A later case can differ by more than the sample's worst.", "A Janus layer's own step differs between the codes through Quantum ESPRESSO's potentials, which were made for PBE. In one MoSSe layer its step is 11% under VASP's with PseudoDojo's and 5% over with SG15's, while harder potentials move VASP's by under 2%.", "Band edges and gaps weren't checked against measurements. These methods' gaps, HSE06's included, are usually under a free layer's quasiparticle gap."], "layers_from_the_bottom": [{"layer": "MoSe₂", "structure": "trigonal prismatic (H)", "r²SCAN+rVV10": {"own_lattice_constant_A": 3.302, "strain_percent": 0.69, "size_of_its_own_step_V": 0.0}}, {"layer": "H-MoSTe (S–Mo–Te from the bottom)", "structure": "trigonal prismatic (H)", "r²SCAN+rVV10": {"own_lattice_constant_A": 3.35, "strain_percent": -0.73, "size_of_its_own_step_V": 1.536}}], "symmetry": "The two hollow stackings aren't related by symmetry, so they can differ in energy, and their dipoles needn't be opposite.", "lattice_constant_A": {"r²SCAN+rVV10": 3.325, "rev-vdW-DF2": 3.317, "optB86b-vdW": 3.314, "LDA": 3.268}, "binding_energy_in_the_lower_hollow_meV_per_A2": {"r²SCAN+rVV10": 22.23, "LDA": 14.79}, "stackings": {"first hollow": {"sites": "AbA BcB", "spacing_A": {"r²SCAN+rVV10": 3.093, "rev-vdW-DF2": 2.995, "optB86b-vdW": 3.01, "LDA": 2.858}, "potential's_step_mV": {"r²SCAN+rVV10": 1370.6, "rev-vdW-DF2": 1282.2, "optB86b-vdW": 1289.8, "LDA": 1221.8, "HSE06-D3(BJ)": 1465.3}, "upward_force_left_on_the_upper_layer_eV_per_A_per_cell": {"HSE06-D3(BJ)": -0.147}, "electrons_moved_up_1e12_per_cm2": {"r²SCAN+rVV10": [5.33]}, "shear_mode_of_rigid_layers_per_cm": {"r²SCAN+rVV10": 18.2, "rev-vdW-DF2": 19.7, "optB86b-vdW": 19.3, "LDA": 22.6}, "breathing_mode_of_rigid_layers_per_cm": {"r²SCAN+rVV10": 29.9, "rev-vdW-DF2": 31.2, "optB86b-vdW": 30.6, "LDA": 32.9}, "gap_eV": {"r²SCAN+rVV10": 0.549, "optB86b-vdW": 0.41, "LDA": 0.278, "HSE06": 0.881}, "valence_and_conduction_edges_against_the_vacuum_above_eV": {"r²SCAN+rVV10": [-3.885, -3.337], "optB86b-vdW": [-3.889, -3.479], "LDA": [-3.834, -3.555], "HSE06": [-4.012, -3.131]}, "their_places": {"r²SCAN+rVV10": ["Γ, with 54% and 46% on the layers from the bottom", "0.56 of the way from Γ to K, with 3% and 97% on the layers from the bottom"], "rev-vdW-DF2 with spin–orbit coupling": ["Γ, with 52% and 48% on the layers from the bottom", "0.56 of the way from Γ to K, with 4% and 96% on the layers from the bottom"], "HSE06": ["Γ, with 56% and 44% on the layers from the bottom", "0.56 of the way from Γ to K, with 2% and 98% on the layers from the bottom"]}}, "second hollow": {"sites": "AbA CaC", "energy_over_the_first_hollow_meV_per_cell": {"r²SCAN+rVV10": 6.87, "optB86b-vdW": 8.79, "LDA": 12.82, "HSE06-D3(BJ)": 12.95}, "spacing_A": {"r²SCAN+rVV10": 3.143, "rev-vdW-DF2": 3.05, "optB86b-vdW": 3.066, "LDA": 2.933}, "potential's_step_mV": {"r²SCAN+rVV10": 1504.5, "rev-vdW-DF2": 1434.5, "optB86b-vdW": 1436.1, "LDA": 1419.1, "HSE06-D3(BJ)": 1591.9}, "upward_force_left_on_the_upper_layer_eV_per_A_per_cell": {"HSE06-D3(BJ)": -0.142}, "electrons_moved_up_1e12_per_cm2": {"r²SCAN+rVV10": [0.99]}, "shear_mode_of_rigid_layers_per_cm": {"r²SCAN+rVV10": 16.1, "rev-vdW-DF2": 17.1, "optB86b-vdW": 16.8, "LDA": 18.9}, "breathing_mode_of_rigid_layers_per_cm": {"r²SCAN+rVV10": 29.5, "rev-vdW-DF2": 30.7, "optB86b-vdW": 30.1, "LDA": 31.6}, "gap_eV": {"r²SCAN+rVV10": 0.506, "LDA": 0.255, "HSE06": 0.843}, "valence_and_conduction_edges_against_the_vacuum_above_eV": {"r²SCAN+rVV10": [-3.842, -3.336], "LDA": [-3.806, -3.55], "HSE06": [-3.975, -3.132]}, "their_places": {"r²SCAN+rVV10": ["Γ, with 61% and 39% on the layers from the bottom", "0.56 of the way from Γ to K, with 2% and 98% on the layers from the bottom"], "rev-vdW-DF2 with spin–orbit coupling": ["Γ, with 59% and 41% on the layers from the bottom", "0.56 of the way from Γ to K, with 3% and 97% on the layers from the bottom"], "HSE06": ["Γ, with 62% and 38% on the layers from the bottom", "0.56 of the way from Γ to K, with 2% and 98% on the layers from the bottom"]}}, "bridge": {"sites": "midway between the hollows", "energy_over_the_first_hollow_meV_per_cell": {"r²SCAN+rVV10": 20.15, "LDA": 28.82, "HSE06-D3(BJ)": 35.91}, "spacing_A": {"r²SCAN+rVV10": 3.226, "LDA": 3.037}, "potential's_step_mV": {"r²SCAN+rVV10": 1440.2, "LDA": 1323.9, "HSE06-D3(BJ)": 1532.7}, "upward_force_left_on_the_upper_layer_eV_per_A_per_cell": {"HSE06-D3(BJ)": -0.132}}, "eclipsed": {"sites": "AbA AbA", "energy_over_the_first_hollow_meV_per_cell": {"r²SCAN+rVV10": 82.57, "optB86b-vdW": 85.57, "LDA": 89.66, "HSE06-D3(BJ)": 147.0}, "spacing_A": {"r²SCAN+rVV10": 3.757, "rev-vdW-DF2": 3.676, "optB86b-vdW": 3.682, "LDA": 3.682}, "potential's_step_mV": {"r²SCAN+rVV10": 1457.8, "rev-vdW-DF2": 1378.0, "optB86b-vdW": 1385.7, "LDA": 1350.5, "HSE06-D3(BJ)": 1552.2}, "upward_force_left_on_the_upper_layer_eV_per_A_per_cell": {"HSE06-D3(BJ)": -0.103}}}, "sliding_between_the_hollows": {"change_in_the_step_from_the_first_to_the_second_mV": {"r²SCAN+rVV10": 133.9, "rev-vdW-DF2": 152.4, "optB86b-vdW": 146.3, "LDA": 197.3, "HSE06-D3(BJ)": 126.7}, "half_the_change_in_polarisation_pC_per_m": {"r²SCAN+rVV10": 0.593, "rev-vdW-DF2": 0.675, "optB86b-vdW": 0.648, "LDA": 0.873, "HSE06-D3(BJ)": 0.561}, "methods_agree_on_that_change's_sign": "yes", "methods_agree_on_the_lower_hollow": "yes", "barrier_from_the_lower_hollow_meV_per_cell": {"r²SCAN+rVV10": 20.25, "LDA": 29.08}, "barrier_from_the_lower_hollow_meV_per_A2": {"r²SCAN+rVV10": 2.115, "LDA": 3.145}, "barrier_from_the_higher_hollow_meV_per_cell": {"r²SCAN+rVV10": 13.38, "LDA": 16.26}, "largest_shear_stress_out_of_the_lower_hollow_MPa": {"r²SCAN+rVV10": 531.0, "optB86b-vdW": 596.0, "LDA": 805.0}}, "r²SCAN+rVV10_along_the_long_diagonal": {"shift_from_the_eclipsed_stacking_A": [0.0, 0.96, 1.92, 2.4, 2.88, 3.36, 3.84, 4.799], "energy_meV_per_cell": [82.57, 53.38, 0.0, 10.88, 20.15, 15.02, 6.87, 54.17], "spacing_A": [3.757, 3.491, 3.093, 3.166, 3.226, 3.198, 3.143, 3.498], "potential's_step_mV": [1457.8, 1435.7, 1370.6, 1395.8, 1440.2, 1482.5, 1504.5, 1458.1]}, "r²SCAN+rVV10_structure_in_the_first_hollow": {"cell_A": [[2.8797, -1.6626, 0.0], [2.8797, 1.6626, 0.0], [0.0, 0.0, 24.0]], "fractional_positions": {"Se": "0.0000 0.0000 0.2962; 0.0000 0.0000 0.4340", "Mo": "0.3333 0.3333 0.3651; 0.6667 0.6667 0.6245", "S": "0.3333 0.3333 0.5629", "Te": "0.3333 0.3333 0.7038"}}, "run_times": ["r²SCAN+rVV10 relaxation in VASP, 13 runs (3 to 6 atoms): 42 to 297 s each on 8 vCPUs (AMD EPYC, Intel Xeon).", "r²SCAN+rVV10 relaxation in VASP, 8 runs (3 to 6 atoms): 89 to 434 s each on 16 vCPUs (AMD EPYC).", "r²SCAN+rVV10 single point and bands in VASP, 2 runs (6 atoms): 180 to 209 s each on 16 vCPUs (AMD EPYC).", "r²SCAN+rVV10 single points in VASP, 2 runs (6 atoms): 426 to 616 s each on 8 vCPUs (AMD EPYC).", "rev-vdW-DF2 relaxation in VASP, 18 runs (3 to 6 atoms): 38 to 333 s each on 8 vCPUs (AMD EPYC, Intel Xeon).", "rev-vdW-DF2 single point and bands in VASP, 2 runs (6 atoms): 82 to 164 s each on 8 vCPUs (AMD EPYC).", "rev-vdW-DF2 single point and bands with spin–orbit coupling in VASP, 2 runs (6 atoms): 240 to 341 s each on 16 vCPUs (AMD EPYC).", "rev-vdW-DF2 single points in VASP, 2 runs (6 atoms): 203 to 211 s each on 8 vCPUs (AMD EPYC, Intel Xeon).", "optB86b-vdW relaxation in VASP, 18 runs (3 to 6 atoms): 27 to 337 s each on 8 vCPUs (AMD EPYC, Intel Xeon).", "optB86b-vdW single point and bands in VASP, 2 runs (6 atoms): 70 to 101 s each on 8 vCPUs (AMD EPYC).", "optB86b-vdW single points in VASP, 2 runs (6 atoms): 213 to 402 s each on 8 vCPUs (AMD EPYC, Intel Xeon).", "LDA relaxation in VASP, 18 runs (3 to 6 atoms): 18 to 321 s each on 8 vCPUs (AMD EPYC, Intel Xeon).", "LDA single point and bands in VASP, 2 runs (6 atoms): 87 to 153 s each on 8 vCPUs (AMD EPYC).", "LDA single points in VASP, 2 runs (6 atoms): 144 to 170 s each on 8 vCPUs (AMD EPYC).", "HSE06-D3(BJ) single point in VASP, 4 runs (6 atoms): 1,383 to 3,611 s each on 32 vCPUs (AMD EPYC).", "r²SCAN+rVV10 single points with spin in VASP, 2 runs (6 atoms): 346 to 468 s each on 8 vCPUs (AMD EPYC).", "r²SCAN+rVV10 single points of the layers, together and alone, in VASP, 2 runs (6 atoms): 231 to 242 s each on 8 vCPUs (AMD EPYC, Intel Xeon)."]}